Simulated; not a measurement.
{"formula": "ZnSn2As3", "space_group": "Cc", "property": "Mössbauer parameters", "of": {"nucleus": "119Sn"}, "method": {"name": "r²SCAN+rVV10", "program": "dft", "known_error": "In our tests its isomer shifts missed 27 measured ones by 0.12 mm/s on average, and its splittings were typically a quarter off, and too large for tin(II)."}, "notes": ["The parameters are for atoms at rest. Velocities are for the γ ray of 23.87 keV. The splitting has the sign of eQVzz, for the excited level's tabulated quadrupole moment Q of −132 mb (Stone, IAEA, INDC(NDS)-0833, 2021). A site's number counts its element's sites in the structure's order.", "The isomer shift is against CaSnO₃ or SnO₂, from the density at the nucleus by a straight line that is fitted to the measured shifts of 27 sites. How well it ranks similar crystals hasn't been tested.", "Spin–orbit coupling is left out, which can move the gradients at and beside Sn. In our tests it moved some heavy elements' by next to nothing, and Bi's in Bi₂Se₃ by over half.", "Where the asymmetry is near 1, the signs and Vzz's axis say little."], "values": {"sites": {"Sn1": {"isomer_shift_mm_per_s": 2.16, "quadrupole_splitting_mm_per_s": 0.28, "Vzz_1e21_V_per_m2": 2.94, "asymmetry": 0.98}, "Sn2": {"isomer_shift_mm_per_s": 2.25, "quadrupole_splitting_mm_per_s": 0.52, "Vzz_1e21_V_per_m2": -5.73, "asymmetry": 0.74, "Vzz_axis": "towards a neighbouring As"}}, "mean_isomer_shift_mm_per_s": 2.2}, "structure": {"cell": {"a": 7.171, "b": 12.522, "c": 7.715, "beta": 111.56}, "sites": [["Zn", "4a", 0, 0.0826, 0], ["Sn", "4a", 0.0064, 0.239, 0.5041], ["Sn", "4a", 0.0154, 0.4182, 0.9906], ["As", "4a", 0.3732, 0.0856, 0.1148], ["As", "4a", 0.4024, 0.2553, 0.6309], ["As", "4a", 0.4078, 0.4317, 0.1578]], "relaxed_in": "r²SCAN+rVV10", "starting_structure": "a calculated one from the Alexandria database"}, "ground_state": {"method": "r²SCAN+rVV10", "program": "dft", "energy_above_hull_meV_per_atom": 111, "magnetic_order": "none"}, "notes_on_the_results": {"notes": ["At Sn1 the asymmetry is so near 1 that the quadrupole splitting and Vzz have no sign.", "By Löwdin's projections, Sn1's valence shell holds 1.43 s and 2.19 p electrons, of which the p orbital along the axis of Vzz holds 0.73 electrons, and the two across it 0.73 each on average; Sn2's valence shell holds 1.45 s and 2.20 p electrons, of which the p orbital along the axis of Vzz holds 0.75 electrons, and the two across it 0.72 each on average. These counts move charge from anions to cations, so they compare only between sites with like neighbours, and to about 0.03 electron. In our tests an imbalance of under 0.2 electron followed the gradient poorly. In a few test crystals an s electron was worth about +3.6 mm/s of shift, and a p electron −0.4."]}, "run_times": {"this_property": ["r²SCAN+rVV10 single point with electric field gradients, 2 runs (12 atoms): 30 s (294 k-points) and 64 s (648 k-points) on 16 vCPUs (AMD EPYC).", "r²SCAN+rVV10 single point (12 atoms, 294 k-points): 40 s on 16 vCPUs (AMD EPYC).", "Together these used 36 vCPU-minutes."]}}